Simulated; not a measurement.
{"formula": "CaCuP4O12", "space_group": "C2/c", "property": "orbital make-up of the electronic states", "method": {"name": "r²SCAN+U (U = 3 eV on Cu), with Löwdin's projections of the states", "program": "our DFT code", "known_error": "In our tests on eleven compounds of Cr to Ni, VASP's U, which acts on other orbitals than our DFT code's, gave the d states 1 to 9 points more of the valence edge, in one made the lowest empty state another band's, and moved the d states' centre up by up to 0.4 eV and the anion's p down by up to 0.6 in the five where those were compared, while another choice of orbitals often changes a share by 10 to 60% of itself."}, "notes": ["Our DFT code projects the states on free atoms' orbitals, made orthogonal by Löwdin's method, and our own script averages over energy, so counts and shares are approximate.", "A shell's centre is the mean energy of the middle 80% of its filled states, over all its element's atoms, and its marks are the means around their 10% and 90% points. Its count includes its share of the bonds, so a formally empty shell has one too.", "Energies are from the valence-band top, and states are counted down to −12 eV. A shell may have gaps between its marks, so its centre is a mean and needn't be a level. Weight in a distant band can pull a mark far out, and the centre too.", "The U lowers the filled states of the shell that it acts on and raises the empty ones, so these figures depend on its size.", "The shares of the highest filled and the lowest empty state are means over any states that are degenerate with them. Those within 0.3 eV can differ, since a flatter band nearby can outweigh that state.", "The rest of the states lies in shells that aren't named, such as most elements' outer s, or in no orbital, as between the atoms. Most metals' empty p shells aren't projected on, so their neighbours' counts and shares take in part of that weight.", "The empty d shell of Ca is projected on for the shares, and not for the counts.", "The d shell of Ca is wide enough to take in part of the neighbours' states, so its weight in the filled states can be too high.", "The remaining notes are on the crystal's structure and ground state.", "In our tests on ten oxides and oxychlorides of divalent Cu, the gap in r²SCAN with a U missed measured ones by 0.4 eV on average, and was from 1.0 too narrow to 0.4 too wide.", "r²SCAN+U can choose the wrong magnetic order, or give one to a crystal that really has none."], "caution": "Some of these results are doubtful; see the notes after them.", "values": {"filled_shells": {"Cu 3d": {"electrons_per_atom": 9.1, "centre_eV": -3.04, "lower_mark_eV": -5.3, "upper_mark_eV": -0.9}, "P 3p": {"electrons_per_atom": 1.1, "centre_eV": -5.84, "lower_mark_eV": -10.1, "upper_mark_eV": -1.9}, "O 2p": {"electrons_per_atom": 5.0, "centre_eV": -3.04, "lower_mark_eV": -7.3, "upper_mark_eV": -0.7}}, "shares_within_0.3_eV_of_the_valence_band_top_percent": {"O 2p": 58, "Cu 3d": 37, "P 3p": 1, "the rest": 4}, "shares_within_0.3_eV_of_the_conduction_band_bottom_percent": {"Cu 3d": 77, "O 2p": 16, "P 3p": 1, "the rest": 6}, "shares_of_the_highest_filled_state_percent": {"O 2p": 62, "Cu 3d": 34, "P 3p": 1, "the rest": 4}, "shares_of_the_lowest_empty_state_percent": {"Cu 3d": 77, "O 2p": 15, "P 3p": 1, "the rest": 6}}, "structure": {"cell": {"a": 12.216, "b": 8.676, "c": 9.731, "beta": 117.63}, "sites": [["Ca", "4e", 0, 0.5534, 0.25], ["Cu", "4c", 0.25, 0.25, 0], ["P", "8f", 0.0061, 0.2184, 0.4704], ["P", "8f", 0.1917, -0.0023, 0.6907], ["O", "8f", 0.0432, 0.3595, 0.4193], ["O", "8f", 0.0495, 0.2332, 0.9211], ["O", "8f", 0.087, 0.1199, 0.1785], ["O", "8f", 0.1234, 0.1063, 0.5431], ["O", "8f", 0.2147, 0.4081, 0.8395], ["O", "8f", 0.241, 0.0825, 0.8382]], "relaxed_in": "r²SCAN+U (U = 3 eV on Cu)", "starting_structure": "a calculated one from the Materials Project"}, "ground_state": {"method": "r²SCAN+U", "program": "our DFT code", "energy_above_hull_meV_per_atom": 10, "magnetic_order": "antiferromagnetic"}, "notes_on_the_results": {"notes": ["What a shell has below the lowest energy that is counted, as in the 2s bands of N, O and F, is left out, so its count can be short. That limit may run through a band here, so the marks and centres of P 3p may depend on it.", "The remaining notes are on the crystal's structure and ground state.", "The electrons with a U may settle in several states, and this is the lowest that a search found in this cell."]}, "run_times": {"this_property": ["Our DFT code, r²SCAN+U single point with density of states, 2 runs (36 atoms, 48 k-points, 448-point k-mesh for the density of states, spin-polarised): 3.9 to 4.6 min each on 16 vCPUs (AMD EPYC).", "Of these, the runs added for the analysis of the shells (methods run: r²SCAN+U) used 63 vCPU-minutes.", "Of these, the runs added for the analysis of the band edges (methods run: r²SCAN+U) used 73 vCPU-minutes.", "A calculation may also rest on runs that weren't added for it."]}}